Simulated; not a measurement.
{"formula": "ScBO3", "space_group": "R-3c", "property": "point defect", "of": {"defect": "B vacancy"}, "method": {"name": "HSE06 supercell at one k-point, with the atoms held where r²SCAN left them after a search in PBEsol, and corrected for its size", "program": "VASP 6.6.1, with our DFT code for the band gap and the permittivities, and pydefect 0.10.1 for the correction", "known_error": "This sort of defect wasn't checked systematically, but donors' levels deeper than 0.1 eV were 0.3 eV from measured ones on average, and anion vacancies' 0.5 eV; it binds localised holes less deeply than our study in r²SCAN, by up to 2 eV in the widest gaps."}, "notes": ["Charges from +3 to −3 were calculated, in a supercell of 80 atoms whose images lie 9.5 Å apart. There, at one mean-value k-point, away from Γ, VASP relaxed 35 defect structures with PBEsol, and then, with r²SCAN, the best at each charge that the defect held. A relaxation stops, often at its first step in the second functional, once it is predicted to gain under 4 meV more in the first or 8 meV in the second, and that gain is counted. One that runs out of steps may have up to 50 meV left. The size correction (after Kumagai and Oba) uses a static permittivity of 12.6 to 13.4 by axis.", "Only the nearest neighbours are listed, so longer bonds may be left out.", "The remaining notes are on the crystal's structure and ground state.", "The gap in r²SCAN is typically 20 to 30% too narrow, by our tests."], "caution": "Some of these results are doubtful; see the notes after them.", "values": {"host_band_gap_eV": 6.3, "stable_charges": [2, 1, -3], "further_charges_may_be_stable": true, "transition_levels": [{"charges": "+2/+1", "above_valence_band_eV": 1.36, "below_conduction_band_eV": 4.93}, {"charges": "+1/-3", "above_valence_band_eV": 2.68, "below_conduction_band_eV": 3.62}]}, "structure": {"cell": {"a": 4.763, "c": 15.302}, "sites": [["Sc", "6b", 0, 0, 0], ["B", "6a", 0, 0, 0.25], ["O", "18e", 0.2893, 0, 0.25]], "relaxed_in": "r²SCAN", "starting_structure": "a measured one from the Crystallography Open Database"}, "ground_state": {"method": "r²SCAN", "program": "our DFT code", "energy_above_hull_meV_per_atom": 0, "magnetic_order": "none"}, "notes_on_the_results": {"notes": ["VASP then ran HSE06 on seven of the defect's structures and on the perfect cell, with the atoms held. Those are the states that were stable in r²SCAN or might become so, and the hybrid hasn't tested any other charge. The valence-band top is the perfect cell's highest level, moved by r²SCAN's step from its k-point to the true top, and the gap of 6.3 eV is HSE06's by our DFT code.", "As the Fermi level rises through the gap, the defect's charge goes from +2 to +1, then −3. (+2/+1) lies 1.36 eV above the valence-band top and 4.93 eV below the conduction-band bottom. (+1/−3) lies 2.68 eV above the valence-band top and 3.62 eV below the conduction-band bottom. It takes more than one electron at once (negative U), and there the charge 0 lies 0.34 eV higher, −1 lies 0.03 eV higher and −2 lies 0.04 eV higher.", "Counting from the valence-band top, the study from r²SCAN's energies, in the same gap, has (+2/+1) at 1.45 eV; (+1/−2) at 2.44 eV; (−2/−3) at 2.75 eV. That study's energy at a charge of −2 isn't plain r²SCAN's, whose self-interaction tends to spread a carrier. The trapped hole's energy is taken from its orbital, as calculated in the same structure without that carrier.", "At a charge of −3, its 3 nearest O (at first 1.38 Å away) move about 0.25 Å outwards. At a charge of +1, one O atom nearby moves 1.2 Å, into the empty site, and then has 2 O at 1.44 Å. At a charge of +2, with one unpaired electron and 95% of the atoms' spin on three O, one O atom nearby moves 1.3 Å, into the empty site, and then has 2 O at 1.35 Å.", "At a charge of +2, HSE06 leaves a force of 1.3 eV/Å, net of any in the perfect cell, on an atom, so that state might gain up to some tenths of an eV by relaxing. With self-interaction taken out, the study in r²SCAN traps a hole 2.75 eV from the valence-band top, at a charge of −2. Methods can differ by half an eV or more on such a carrier, even on one structure.", "At a charge of +2 at least one starting structure didn't settle, or rearranged the whole cell, and is left out. At a charge of −1 or above, the vacancy's holes can bond the anions around it in many ways. So further starting structures brought those anions together, or moved one towards the empty site. The most promising new structures, if any, were also relaxed in r²SCAN, and count where it finds them clearly lower. A still lower one isn't ruled out.", "HSE06 often makes so wide a gap too narrow, by a few tenths of an eV or, in the widest, by over 2 eV, so levels may lie further from one edge or both than is given, and one just inside the true gap may be missed."]}, "run_times": {"this_property": ["Our DFT code, r²SCAN single point (10 atoms, 108 k-points): 5 s on 4 vCPUs (AMD EPYC).", "Our DFT code, HSE06 single point with band energies (10 atoms, 4×4×4 k-mesh, bands at 1 k-point): 11 s on 16 vCPUs (AMD EPYC).", "Our DFT code, r²SCAN single point with band energies (10 atoms, 196 k-points, bands at 4 k-points): 7 s on 4 vCPUs (AMD EPYC).", "Our DFT code, r²SCAN DFPT Γ-point phonons, permittivity and Born charges with their ground state (10 atoms, 108 k-points, further k-points of its own for the field's response): 11 s on 16 vCPUs (AMD EPYC).", "pydefect, finite-size charge corrections, 50 runs: 2 to 5 s each on 4 vCPUs, summing to 2.4 min.", "Its runs, timed or not, include those on the perfect crystal, and the semilocal search for the defect's structures."]}}